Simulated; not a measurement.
{"formula": "Ba2CrNbO6", "space_group": "P6_3/mmc", "property": "relaxed structure and formation energy", "method": {"name": "r²SCAN+U (U = 1 eV on Cr)", "program": "dft", "known_error": "On oxides and halides with a U in our tests, it missed measured formation enthalpies by 0.03 eV per atom and volumes by 1% on average. Its competing phases and elements may have used any of our builds. Put on one zero, their energies agreed within 0.13 meV per atom in nine of ten, but about one magnetic run in fifty ended in another state."}, "notes": ["A learned potential took the relaxation's first steps, and DFT finished it. No distortion of lower symmetry was looked for, except any that an order of spins or orbitals brings, so the crystal may be unstable against one.", "The hull is built from a list of measured and predicted phases of these elements, in the same method. Most of those were relaxed by a learned potential and then loosely by DFT, which in a few left the potential's cell as it was.", "The energies of the metals with a U, and of O₂, F₂ and Cl₂, each have a shift that is fitted to measured formation enthalpies.", "A label such as Ba1 counts that element's sites, in the structure's order.", "The formation energy is relative to bcc Ba, Cr's fitted energy, bcc Nb and O₂'s fitted energy.", "Our list of phases has no other structure of this formula, so none was compared.", "Its gap is called direct or indirect in the zone of the magnetic cell, which is twice as large as the crystal's primitive cell and folds its bands.", "In our tests on oxides, the gap in r²SCAN with a U missed measured ones by 0.5 eV on average, and was about as often too wide as too narrow.", "r²SCAN+U can choose the wrong magnetic order, or give one to a crystal that really has none."], "values": {"formation_energy_eV_per_atom": -3.104, "energy_above_hull_meV_per_atom": 0, "band_gap_eV": 2.15, "gap_is_direct": false, "least_direct_gap_eV": 2.21, "density_g_per_cm3": 6.35, "volume_Å3_per_atom": 13.48, "magnetic_order": "antiferromagnetic", "kind_of_order_is_decided_in_this_method": true, "net_moment_μB_per_formula_unit": 0.0, "dimensions_of_bonding": 3, "is_polar": false, "nearest_neighbours_Å": {"Nb–O": 1.95, "Cr–O": 1.96, "Ba–O": 2.75}, "neighbours": {"Ba1": "12 O (6 at 2.84 and 6 at 2.87 Å) [BaO₁₂ cuboctahedron]", "Ba2 and Ba3": "12 O at 2.75 to 3.13 Å", "Cr": "6 O (3 at 1.96 and 3 at 2.05 Å) [CrO₆ octahedron, angles 83 to 93°]", "Nb": "6 O (3 at 1.95 and 3 at 2.06 Å) [NbO₆ octahedron]", "O1": "2 Nb at 2.06 Å (180° apart) and 4 Ba (2 at 2.87 and 2 at 3.13 Å)", "O2": "2 Cr at 1.96 Å (80° apart) and 4 Ba (2 at 2.75 and 2 at 2.88 Å)", "O3": "1 Nb at 1.95 Å, 1 Cr at 2.05 Å (Nb–O–Cr 179°) and 4 Ba (1 at 2.84, 2 at 2.90 and 1 at 2.92 Å)"}, "shortest_distances_of_other_pairs_Å": {"Cr–Cr": 2.52, "Ba–Cr": 3.41, "Ba–Nb": 3.5, "Ba–Ba": 3.9}, "lowest_mixture_of_other_formulas": [{"formula": "Ba5Nb4O15", "space_group": "P-3m1", "share_of_atoms": 0.4, "formation_energy_eV_per_atom": -3.303, "structure_is_from": "the Materials Project"}, {"formula": "BaCr2O4", "space_group": "Pmmn", "share_of_atoms": 0.35, "formation_energy_eV_per_atom": -2.611, "structure_is_from": "the Materials Project"}, {"formula": "Ba4Nb2O9", "space_group": "P6_3/m", "share_of_atoms": 0.25, "formation_energy_eV_per_atom": -3.234, "structure_is_from": "the Materials Project"}], "energy_above_that_mixture_meV_per_atom": -60}, "structure": {"cell": {"a": 5.749, "c": 18.842}, "sites": [["Ba", "2a", 0, 0, 0], ["Ba", "2c", "1/3", "2/3", 0.25], ["Ba", "4f", "1/3", "2/3", 0.6409], ["Cr", "4e", 0, 0, 0.183], ["Nb", "4f", "1/3", "2/3", 0.0644], ["O", "6g", 0.5, 0, 0], ["O", "6h", 0.8496, 0.6992, 0.25], ["O", "12k", 0.1696, 0.3392, 0.1212]], "relaxed_in": "r²SCAN+U (U = 1 eV on Cr)", "before_relaxation": {"source": "a calculated one from the Materials Project", "space_group": "P6_3/mmc", "cell": {"a": 5.782, "c": 18.976}, "sites": [["Ba", "2a", 0, 0, 0], ["Ba", "2c", "1/3", "2/3", 0.25], ["Ba", "4f", "1/3", "2/3", 0.6413], ["Cr", "4e", 0, 0, 0.1819], ["Nb", "4f", "1/3", "2/3", 0.0646], ["O", "6g", 0.5, 0, 0], ["O", "6h", 0.8516, 0.7032, 0.25], ["O", "12k", 0.1686, 0.3372, 0.1218]]}}, "notes_on_the_results": {"notes": ["Through its 12 O, Ba1 shares faces with 6 Ba, 2 Cr and 6 Nb, and corners with 12 Ba. Through its 12 O, Ba2 shares faces with 6 Ba, 6 Cr and 2 Nb, and corners with 12 Ba. Through its 12 O, Ba3 shares faces with 7 Ba, 3 Cr and 4 Nb, and corners with 9 Ba and 3 Cr. Through its 6 O, Cr shares faces with 7 Ba and 1 Cr, and corners with 3 Ba and 3 Nb. Through its 6 O, Nb shares faces with 8 Ba, and corners with 3 Cr and 3 Nb (Nb–O–Nb 180°).", "The relaxed crystal is itself among the listed phases, one from the Materials Project, and the Materials Project or the COD lists a sample in its space group.", "Occupations of the d shells' natural orbitals, out of 1 for each spin, with U = 1 eV on Cr: Cr, majority 0.98 × 2, 0.96, 0.32 × 2 and minority 0.25 × 2, 0.12, 0.10 × 2."]}, "run_times": {"relaxation_and_ground_state": ["The learned potential PET-OMat, first guess at the structure, which DFT may not use (40 atoms): 13 s on 4 vCPUs (Intel Xeon).", "r²SCAN+U single point, 12 runs (spin-polarised): from 10 s (40 atoms, 32 k-points, light settings) to 65 s (80 atoms, 48 k-points) on 16 vCPUs (AMD EPYC), summing to 6.1 min.", "r²SCAN+U single point (40 atoms, 32 k-points, light settings): 18 s on 4 vCPUs (AMD EPYC).", "r²SCAN+U relaxation, 3 runs (spin-polarised, 6 steps): from 21 s (40 atoms, 32 k-points) to 41 s (80 atoms, 8 k-points) on 16 vCPUs (AMD EPYC), summing to 90 s.", "r²SCAN+U single point with band energies, 2 runs (80 atoms, 48 k-points, spin-polarised): 83 s (bands at 17 k-points) and 3.0 min (bands at 40 k-points) on 16 vCPUs (AMD EPYC).", "Together these used 3.2 vCPU-hours."]}}